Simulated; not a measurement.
{"formula": "Rb2KCoH6", "space_group": "Fm-3m", "property": "effective masses", "method": {"name": "r²SCAN without spin–orbit coupling or phonons, as the bare bands' conductivity masses, averaged over each edge's carriers at 300 K", "program": "The DFT code and BoltzTraP2 26.3.1"}, "notes": ["The distance to the next band is the least at one k-point, among the states within 0.1 eV of the edge.", "Spin–orbit coupling splits a degenerate valence top, and in our tests on nine cubic crystals made the holes' density-of-states mass 1.8 times lighter.", "Values are capped at 50 mₑ. A heavier mass is only rough, and the interpolation's noise can make it far too light.", "The remaining notes are on the crystal's structure and ground state.", "The gap in r²SCAN is typically 20 to 30% too narrow, by our tests."], "caution": "Some of these results are doubtful; see the notes after them.", "structure": {"cell": {"a": 8.359}, "sites": [["Rb", "8c", 0.25, 0.25, 0.25], ["K", "4a", 0, 0, 0], ["Co", "4b", 0.5, 0.5, 0.5], ["H", "24e", 0.313, 0, 0]], "relaxed_in": "r²SCAN", "starting_structure": "a calculated one from the Alexandria database"}, "values": {"electron_mass_mₑ": 0.88, "electron_density_of_states_mass_mₑ": 1.9, "effective_density_of_conduction_states_at_300_K_per_cm3": 6.6e+19, "conduction_bottom_at": "X", "distance_to_the_next_conduction_band_eV": 1.12, "hole_mass_mₑ": "over 50", "hole_density_of_states_mass_mₑ": "over 50", "valence_top_at": "Γ", "distance_to_the_next_valence_band_eV": 0.0}, "ground_state": {"method": "r²SCAN", "program": "dft", "energy_above_hull_meV_per_atom": 0, "magnetic_order": "none"}, "notes_on_the_results": {"notes": ["The valence band comes within 0.02 eV of its top at X too.", "Holes, whose edge lies at Γ: 140 mₑ in all directions. Their band comes within 0.02 eV of that edge at X, where the gap counts as direct. Their density-of-states mass, with all bands and valleys, is 86 mₑ. Three bands meet at the edge, to within 5 meV.", "The gap of these bands, 2.44 eV, is well under HSE06's with spin–orbit coupling, 4.34, but HSE06 can overstate the gaps of such compounds, so either may be the nearer."], "on_the_method": {"known_error": "We have no test on bands as narrow as its holes', whose masses depend strongly on the functional, and whose real carriers often hop as small polarons."}}, "run_times": {"this_property": ["r²SCAN single point with band energies, 3 runs (10 atoms, 4×4×4 k-mesh): from 4 s (bands at 95 k-points) to 12 s (bands at 87 k-points) on 4 vCPUs, summing to 22 s.", "r²SCAN single point with band energies, 2 runs (10 atoms, 4×4×4 k-mesh, bands at 320 k-points): 4 to 6 s each on 16 vCPUs.", "BoltzTraP2, band interpolation and Boltzmann transport (10 atoms, 4 bands, 162 irreducible k-points): 6 s on 4 vCPUs (AMD EPYC).", "Together these used 4.5 vCPU-minutes."]}}